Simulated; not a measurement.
{"step": "H2O2* → OOH* + H*", "covered_by": "N(CH3)2*, 5 in the cell, or 4.5 a nm²", "face": "Mo(110)", "about": "Part of a network of reactions for the thermal atomic layer deposition of Mo on itself. The slab was cut from the crystal at rev-vdW-DF2's lattice (a = 3.149 Å), and is 6.7 Å thick, with its lowest 50% of atoms held. In rev-vdW-DF2's tests of this slab with Cl, CO and an adatom, a finer k-mesh than the energies' moved an energy of adsorption by up to 0.03 eV (1.5%), a wider cell (where the site was the same) by 0.02 eV (0.8%), and more held layers by 0.02 eV (0.9%), where the percentages are of those energies' mean size. ", "method": "Plane-wave PAW DFT in our DFT code. rev-vdW-DF2 made the structures and vibrations, from starts that learned potentials proposed, and r²SCAN+rVV10, optB88-vdW and RPBE are single points on those structures. optB88-vdW is close kin to rev-vdW-DF2, so their agreement shows little. RPBE has no dispersion, so it binds large fragments too weakly, to the slab and to each other. A star marks what is adsorbed. Energies are electronic, with no zero-point energy unless they say so. PET-MAD ran with D3 dispersion. The slab is Mo64, with its lowest 32 atoms held, in a cell of 1.12 nm² by 25 Å, with a dipole correction. Its k-mesh is 2×2 shifted for structures and 3×3 for energies, which are extrapolated from a Gaussian smearing of 0.2 eV. Each energy had a search for lower electronic states. rev-vdW-DF2's also tested for a magnet, and the other methods have spin only where it found one. In a bond or a structure the slab's atoms are marked (s) and the layer's (l), and z is from the slab's highest atom under the layer alone. Atoms count as bonded within 1.22 times the sum of their covalent radii plus 0.1 Å, and hollows of different stacking aren't told apart. Wavenumbers are with the slab held still, so by the reduced mass the stretch of a bond to one of its atoms is too low, by up to about half where that atom is much the lighter. The layer is held still too, so the stretch of a heavy atom's bond to one of its light atoms can be several times too low. The layer's copies are spectators, and whatever the equation names is added to them. Every structure has that same count, which stay whole on the slab but are arranged anew, and its energy is taken against the layer alone, as its own search arranged it, which needn't be the lowest way. What is added can squeeze the spectators into the rest of a small cell, which can cost more than on a wide face at this coverage. Only a metal atom that is added, bare or in a complex, may bond to spectators, and not if one of its ligands is their like. Any other bond to one counts as another species, and so as another step. Whether such a layer would form, or last at a process's temperature, isn't tested here. Each reactant and product is at its lowest found, in a cell of its own with the whole layer.", "the_layer_alone_in_rev-vdW-DF2": {"copies_by_their_bonds": {"N to 2 Mo": 3, "H to 1 Mo; N to 2 Mo": 2}}, "search": "The learned potential PET-MAD began 36 scans and 80 guesses with the bonds half made, tried tops in 64 further arrangements of the spectators, and refined the lowest. DFT tried 3 of its lowest paths, and a lower one may exist. Moves between sites, of the spectators too, are taken to be faster than the step.", "known_errors": ["Against 15 barriers of small molecules on Ru, Rh, Ir and NiAl, derived from measurements (three are those of functionals that match molecular beams, one of them RPBE), the mean absolute error was 0.41 eV (46% of the mean size) in rev-vdW-DF2, 0.50 (55%) in r²SCAN+rVV10, 0.35 (39%) in optB88-vdW and 0.16 (18%) in RPBE. On average rev-vdW-DF2 put the 7 from the gas 0.56 eV (77%) too low, the 5 splittings on the surface 0.29 eV (31%) too low and the 3 recombinations 0.28 eV (22%) too high. In rev-vdW-DF2, 29 differences between them of over 0.2 eV (0.87 on average) were 58% off, and 86% had the right sign. So rev-vdW-DF2 missed our pass mark (0.2 eV and 25%, with differences under 50% off and 85% right in sign). RPBE met it. Trends between faces are barely tested. No measured case had a halogen, a precursor or a large ligand, or was on Mo or a silicide.", "That check is of clean faces. Among spectators only two values were checked, water's binding among O on Ru and CO's barrier to burning among O on Rh (with 0.44 of a layer, against the measured 0.5), and the mean absolute error was 0.18 eV (20% of the mean size) in rev-vdW-DF2, 0.33 (37%) in r²SCAN+rVV10, 0.18 (21%) in optB88-vdW and 0.27 (30%) in RPBE. These are too few for a pass.", "A lower arrangement may exist. A fragment that is no step's reactant has seldom had such a start.", "Of 161 random states and tops on covered faces, a search twice as long from another seed found one lower by over 0.1 eV for 29 (18%), by 1.12 eV at most, and only a higher one for 25. It found one for 1 of the 2 that had none.", "In 14 random cases with no spin in the narrower cells, VASP's r²SCAN+rVV10 gave the saddles' heights over their two ends within 0.008 eV of this program's on average (1.0% of their mean size), and 0.04 eV at worst."], "outcome": "On the lowest proposed path DFT couldn't converge this step's saddle, so the barrier is only an estimate, which may be too high or too low. The top is no stationary point: DFT relaxed it with its reacting coordinates held where PET-MAD's path was highest, and with springs on any other bond within the adsorbate that was about to part. ", "reaction_energy_eV": {"covered": {"rev-vdW-DF2": -0.25, "r²SCAN+rVV10": -0.37, "optB88-vdW": -0.23, "RPBE": 0.28, "range": "0.65 eV, 230% of their mean size (0.14 eV without RPBE)", "signs": "differ, but only by RPBE's"}}, "in_rev-vdW-DF2": {"apart": {"H2O2*": "it lies clear of the slab", "H*": "H to 3 Mo", "OOH*": "O to 2 Mo"}, "at_the_top": {"bonds_to_the_slab_Å": "none, and the nearest contact is 2.73 Å", "own_bonds_Å": {"O1–H2": 1.03, "O1–O3": 1.5, "O3–H4": 0.98}, "bader_charge_e": -0.2, "bader_charges_e": {"O1": -0.6, "H2": 0.47, "O3": -0.59, "H4": 0.53}, "work_function_eV": {"the_layer_alone": 3.07, "with_it": 3.27}, "wavenumbers_cm-1": "8 58 105 143 198 233 570 680 1143 1248 2844 3590", "to_the_nearest_spectators_Å": ["H2–H(l) 2.01", "O1–H(l) 2.30", "H2–H(l) 2.32"], "structure_Å": "O1 0.00 0.00 2.65; H2 -0.52 0.54 1.94; O3 -0.54 0.43 3.98; H4 0.22 0.93 4.32; H(l) -2.04 1.83 1.70; H(l) 2.17 0.62 3.12; H(l) 0.92 2.36 2.11"}}, "notes": ["The clean face's top is no saddle.", "Past the top further bonds part, to give OH* + H* + O*, so the path doesn't end at the equation's products.", "In RPBE the reactant lies above the free molecule at this structure, so barriers and rates from that state mean little there."], "run_times": ["a search for a fragment's layers with the learned potential PET-MAD (136 atoms): 2,316 s on 16 vCPUs (AMD EPYC).", "anneals by molecular dynamics, and relaxations with a learned potential, and not DFT (109 atoms): 113 s on one shared H100.", "relaxations with a learned potential, and not DFT (109 atoms): 2 s on one shared H100.", "rev-vdW-DF2 relaxation of a slab in our DFT code, 4 runs (109 atoms): 74 to 183 s each on 16 vCPUs (AMD EPYC).", "rev-vdW-DF2 single point on a slab in our DFT code, with a search for lower electronic states, 3 runs (109 to 113 atoms): 50 to 629 s each on 16 vCPUs (AMD EPYC, Intel Xeon).", "a search for a fragment's poses with the learned potential PET-MAD (68 atoms): 184 s on 16 vCPUs (AMD EPYC).", "a search for a step's saddles with the learned potential PET-MAD, 2 runs (68 to 113 atoms): 1,837 to 6,224 s each on 16 vCPUs (AMD EPYC, Intel Xeon).", "a search for a fragment's poses among spectators with the learned potential PET-MAD (113 atoms): 1,341 s on 16 vCPUs (Intel Xeon).", "rev-vdW-DF2 search for a saddle and its ends in our DFT code, with the learned potential PET-MAD choosing the steps (113 atoms): 8,169 s on 16 vCPUs (Intel Xeon).", "r²SCAN+rVV10 single point on a slab in our DFT code, with a search for lower electronic states, 2 runs (109 to 113 atoms): 133 to 312 s each on 16 vCPUs (AMD EPYC, Intel Xeon).", "optB88-vdW single point on a slab in our DFT code, with a search for lower electronic states, 2 runs (109 to 113 atoms): 53 to 129 s each on 16 vCPUs (AMD EPYC, Intel Xeon).", "RPBE single point on a slab in our DFT code, with a search for lower electronic states, 2 runs (109 to 113 atoms): 42 to 45 s each on 16 vCPUs (AMD EPYC).", "rev-vdW-DF2 force constants of an adsorbate by finite differences in our DFT code (113 atoms): 556 s on 16 vCPUs (Intel Xeon)."]}